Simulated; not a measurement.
{"formula": "Pt2PdSn", "space_group": "P4/mmm", "property": "Mössbauer parameters", "of": {"nucleus": "119Sn"}, "method": {"name": "r²SCAN", "program": "dft", "known_error": "In our tests its isomer shifts missed 27 measured ones by 0.12 mm/s on average, and its splittings were typically a quarter off, and too large for tin(II)."}, "notes": ["The parameters are for atoms at rest. Velocities are for the γ ray of 23.87 keV. The splitting has the sign of eQVzz, for the excited level's tabulated quadrupole moment Q of −132 mb (Stone, IAEA, INDC(NDS)-0833, 2021).", "The isomer shift is against CaSnO₃ or SnO₂, from the density at the nucleus by a straight line that is fitted to the measured shifts of 27 sites. How well it ranks similar crystals hasn't been tested.", "Spin–orbit coupling is left out, which can move the gradients at and beside Pt and Sn. In our tests it moved some heavy elements' by next to nothing, and Bi's in Bi₂Se₃ by over half."], "values": {"sites": {"Sn": {"isomer_shift_mm_per_s": 1.51, "quadrupole_splitting_mm_per_s": 0.02, "Vzz_1e21_V_per_m2": -0.21, "asymmetry": 0, "Vzz_axis": "along c"}}}, "structure": {"cell": {"a": 4.014, "c": 4.016}, "sites": [["Pt", "2e", 0, 0.5, 0.5], ["Pd", "1a", 0, 0, 0], ["Sn", "1c", 0.5, 0.5, 0]], "relaxed_in": "r²SCAN", "starting_structure": "a calculated one from the Alexandria database"}, "ground_state": {"method": "r²SCAN", "program": "dft", "energy_above_hull_meV_per_atom": 0, "magnetic_order": "none"}, "notes_on_the_results": {"notes": ["By Löwdin's projections, Sn's valence shell holds 1.44 s and 2.52 p electrons, of which the p orbital along the axis of Vzz holds 0.84 electrons, and the two across it 0.84 each on average. These counts move charge from anions to cations, so they compare only between sites with like neighbours, and to about 0.03 electron. In our tests an imbalance of under 0.2 electron followed the gradient poorly. In a few test crystals an s electron was worth about +3.6 mm/s of shift, and a p electron −0.4."]}, "run_times": {"this_property": ["r²SCAN single point with electric field gradients (4 atoms, 14,896 k-points): 17 s on 16 vCPUs (AMD EPYC).", "r²SCAN single point with electric field gradients (4 atoms, 6,000 k-points): 21 s on 4 vCPUs (AMD EPYC).", "r²SCAN single point (4 atoms, 3,168 k-points): 20 s on 4 vCPUs (AMD EPYC).", "Together these used 7.3 vCPU-minutes."]}}